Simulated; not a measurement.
{"formula": "Cd3ZnO4", "space_group": "Pmn2_1", "property": "point defect", "of": {"defect": "interstitial H"}, "method": {"name": "HSE06 supercell at one k-point, with the atoms held where r²SCAN left them after a search in PBEsol, and corrected for its size", "program": "VASP 6.6.1, with our DFT code for the band gap and the permittivities, and pydefect 0.10.1 for the correction", "known_error": "Hydrogen's levels were 0.09 eV from measured ones on average in eight semiconductors."}, "notes": ["Only its likeliest places were calculated, so a lower one may have been missed. Only the nearest neighbours are listed, so longer bonds may be left out.", "A shallow level's depth isn't the hybrid's own, since the model takes its mass and permittivity from the study in r²SCAN.", "The remaining notes are on the crystal's structure and ground state.", "The gap of an oxide of Zn, Cd, In or tetravalent Sn in r²SCAN is often half the real one."], "caution": "Some of these results are doubtful; see the notes after them.", "structure": {"cell": {"a": 7.052, "b": 6.117, "c": 5.57}, "sites": [["Cd", "2a", 0, 0.1581, 0], ["Cd", "4b", 0.2477, 0.3307, 0.498], ["Zn", "2a", 0, 0.8292, 0.4963], ["O", "2a", 0, 0.1361, 0.6028], ["O", "2a", 0, 0.8259, 0.1433], ["O", "4b", 0.233, 0.6771, 0.6003]], "relaxed_in": "r²SCAN", "starting_structure": "a calculated one from the Alexandria database"}, "values": {"host_band_gap_eV": 1.3, "stable_charges": [1, 0], "transition_levels": [{"charges": "+1/0", "above_valence_band_eV": 1.29, "below_conduction_band_eV": 0.01, "kind": "shallow donor"}]}, "ground_state": {"method": "r²SCAN", "program": "our DFT code", "energy_above_hull_meV_per_atom": 62, "magnetic_order": "none"}, "notes_on_the_results": {"notes": ["Charges from +1 to −1 were calculated, in a supercell of 64 atoms whose images lie 10.9 Å apart. There, at one mean-value k-point, away from Γ, VASP relaxed eleven defect structures with PBEsol, and then, with r²SCAN, the best at each charge that the defect held. A relaxation stops, often at its first step in the second functional, once it is predicted to gain under 4 meV more in the first or 8 meV in the second, and that gain is counted. One that runs out of steps may have up to 50 meV left. The size correction (after Kumagai and Oba) uses a static permittivity of 10.8 to 11.8 by axis, from our DFT code's perturbation theory with r²SCAN. That functional gives this crystal a direct gap of only 0.27 eV, so the permittivity is a rough one, from a coarse k-mesh that avoids the points of high symmetry.", "VASP then ran HSE06 on two of the defect's structures and on the perfect cell, with the atoms held. Those are the states that were stable in r²SCAN or might become so, and the hybrid hasn't tested any other charge. The valence-band top is the perfect cell's highest level, moved by r²SCAN's step from its k-point to the true top, and the gap of 1.3 eV is HSE06's by our DFT code.", "As the Fermi level rises through the gap, the defect's charge goes from +1 to 0. (+1/0) is shallow: no deeper state of its electron was found, and a hydrogen-like model with a calculated band mass of 0.11 free-electron masses binds it by roughly 0.012 eV. No negative state was found to be stable in the gap.", "Counting from the valence-band top, the study from r²SCAN's energies, in the same gap, has (+1/0) shallow, about 0.012 eV from the conduction-band bottom by a hydrogen-like model.", "At a charge of +1, it has 1 O at 0.98 Å.", "In HSE06 some of the charge is in a band at a charge of 0, so that state is left out.", "These further numbers aren't settled. A state at a charge of 0 isn't counted, since some of the charge is in a band. If it is counted, then by HSE06's own states, at +1 and 0, (+1/0) lies 0.63 eV inside the conduction band. The energy of so spread an electron depends on the cell. At its one k-point, the perfect crystal's lowest empty level lies 0.97 eV above the conduction-band bottom, and the electron gains up to 0.14 eV by exchange with itself."]}, "run_times": {"this_property": ["Our DFT code, r²SCAN single point (16 atoms, 48 k-points): 9 s on 4 vCPUs (AMD EPYC 9R45).", "Our DFT code, HSE06 single point (16 atoms, 64 k-points): 3.6 min on 16 vCPUs (AMD EPYC 7R43).", "Our DFT code, r²SCAN single point with band energies (16 atoms, 72 k-points, bands at 4 k-points): 23 s on 4 vCPUs (Intel Xeon 6975P-C).", "Our DFT code, r²SCAN DFPT permittivity and Born charges with their ground state (16 atoms, 36 k-points): 8.4 min on 4 vCPUs (AMD EPYC 9R45).", "Our DFT code, r²SCAN DFPT Γ-point phonons with their ground state (16 atoms, 36 k-points): 23 min on 16 vCPUs (AMD EPYC).", "pydefect, finite-size charge corrections, 12 runs: 1 to 3 s each on 4 vCPUs (AMD EPYC), summing to 25 s.", "Its runs, timed or not, include those on the perfect crystal, and the semilocal search for the defect's structures."]}}